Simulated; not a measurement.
{"formula": "AgCoCr4Se8", "space_group": "F-43m", "property": "Bader charges", "method": {"name": "r²SCAN, with Bader's analysis of the density", "program": "our DFT code", "known_error": "In our tests on over 100 crystals, our DFT code's and VASP's mean charges of an element differed by 0.01 e in the median, and by about 0.3 e at most, in perchlorates, where our DFT code's match a calculation with all the electrons."}, "notes": ["Sites are numbered by element in the order of the structure's list, and are given only where an element's atoms differ by 0.05 e or more.", "A Bader charge is not an oxidation state: in a salt it's usually smaller, and in an alloy it also counts how the atoms share the space.", "Our own script averages the atoms' charges, and gives any maximum of the density on a bond between two like atoms of a non-metal or metalloid to those atoms.", "Electrons between the atoms, as in an electride, count as an atom's unless the density has a maximum there.", "The remaining notes are on the crystal's structure and ground state.", "Without a U, r²SCAN can turn an insulating sulfide or selenide with moments into a metal, as r²SCAN did GaV₄S₈ in our tests, though most such metals had no gap in HSE06 either.", "r²SCAN can give a metal moments that are too large, or that the real one lacks, and can choose the wrong order."], "caution": "The crystal's structure or ground state is in some doubt; see the notes after the results.", "values": {"mean_charges_e": {"Ag": 0.35, "Co": 0.83, "Cr": 1.25, "Se": -0.77}, "charges_of_unlike_sites_e": {"Se1": -0.84, "Se2": -0.71}, "mean_basin_volumes_Å3": {"Ag": 21.7, "Co": 14.7, "Cr": 10.8, "Se": 26.8}}, "structure": {"cell": {"a": 10.556}, "sites": [["Ag", "4a", 0, 0, 0], ["Co", "4c", 0.25, 0.25, 0.25], ["Cr", "16e", 0.6254, 0.6254, 0.6254], ["Se", "16e", 0.3821, 0.3821, 0.3821], ["Se", "16e", 0.8617, 0.8617, 0.8617]], "relaxed_in": "r²SCAN", "starting_structure": "a calculated one, made by putting other elements into a structure from the Materials Project or the Crystallography Open Database and relaxing it with the learned potential PET-OMat"}, "ground_state": {"method": "r²SCAN", "program": "our DFT code", "energy_above_hull_meV_per_atom": 7, "magnetic_order": "ferrimagnetic"}, "notes_on_the_results": {"notes": ["The remaining notes are on the crystal's structure and ground state.", "The Co ions lie on a symmetry axis and, by a rough count from the net moment, may have their d level partly filled, and no run started from a Jahn–Teller distortion that alternates from ion to ion. So r²SCAN could have missed a gap that needs such a distortion, or an order of the orbitals or charges.", "The ground state's Fermi level lies about 0.4 eV below a gap of about 0.4 eV, with 1 hole between them for every 14 atoms."]}, "run_times": {"this_property": ["Our DFT code, r²SCAN single point with Bader charges (14 atoms, 7×7×7 k-mesh, spin-polarised): 45 s on 16 vCPUs (AMD EPYC)."]}}